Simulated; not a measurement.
{"formula": "LuNiBi", "space_group": "F-43m", "property": "refractive index and optical absorption", "method": {"name": "r²SCAN with spin–orbit coupling, by independent particles, with the shift that would give HSE06's gap without the coupling, and without excitons, local fields or phonons", "program": "dft", "known_error": "In our tests it missed 15 measured gaps of compounds of Tl, Pb or Bi by 0.4 eV on average, mostly too low, and eight refractive indices were 4% too high."}, "notes": ["Each transition is smeared by 0.1 eV, which limits how well an onset is placed.", "The onsets share the error of HSE06's gap. In our tests on eight compounds of Cr, Fe, Co or Ni without moments, HSE06's gap was always wider than the measured one, by 0.5 to 2.3 eV, about as much as it lay above plain r²SCAN's.", "The remaining notes are on the crystal's structure and ground state.", "Without spin–orbit coupling, the gap in r²SCAN of a compound of Pb, Bi or Po can be far wider than the real one, as it is in PbTe and Bi₂Te₃."], "caution": "Some of these results are doubtful; see the notes after them.", "values": {"refractive_index_at_long_wavelengths": 4.4, "electronic_permittivity": 19.4, "refractive_index_at_589_nm": 4.58, "abbe_number": null, "onset_of_direct_absorption_at_1_per_μm_eV": 0.77, "onset_above_band_gap_eV": 0.63, "onset_of_direct_absorption_at_10_per_μm_eV": 1.2, "direct_absorption_at_589_nm_per_μm": 42, "efficiency_of_an_ideal_solar_cell_0.5_μm_thick_by_direct_absorption_percent": 0.3}, "structure": {"cell": {"a": 6.352}, "sites": [["Lu", "4a", 0, 0, 0], ["Ni", "4c", 0.25, 0.25, 0.25], ["Bi", "4b", 0.5, 0.5, 0.5]], "relaxed_in": "r²SCAN", "starting_structure": "a calculated one from the Materials Project"}, "ground_state": {"method": "r²SCAN", "program": "dft", "energy_above_hull_meV_per_atom": 0, "magnetic_order": "none"}, "notes_on_the_results": {"notes": ["Every transition is moved up by 0.25 eV, which without the coupling would make the least direct gap 0.74 eV, as in HSE06. The coupling narrows r²SCAN's least direct gap by 0.01 eV, to 0.48 eV, which the shift makes 0.73 eV. It narrows r²SCAN's band gap by 0.06 eV, and the same change turns the 0.21 eV in HSE06 into 0.14 eV.", "Up to 8 eV, the mean ε₂, smoothed, has peaks of 19 at 2.4 eV and 16 at 4.1 eV.", "Light of 589 nm lies above the direct gap, so the index there is the real part of a complex one, which we haven't tested and which can change fast with the wavelength. The index doesn't rise from 656 nm to 486, where it is 4.81 and 3.96, so it has no Abbe number.", "Sunlight (AM1.5G) offers 69.0 mA/cm² above the band gap of 0.14 eV, of which a film 500 nm thick on a mirror, with no reflection at its front, absorbs 56.6 by direct transitions. With only the radiative loss of a perfect absorber with that gap, a film's efficiency would be 0.3%.", "Without the coupling, by the same functional and shift, absorption would reach 1 per μm at 0.76 eV, which is 0.55 eV above its band gap of 0.21 eV; at 589 nm the absorption would be 41 per μm and the index 4.80; a film's efficiency would be 1.2%."]}, "run_times": {"this_property": ["r²SCAN single point (3 atoms, 5×5×5 k-mesh): 4 s on 4 vCPUs (AMD EPYC).", "HSE06 single point (3 atoms, 6×6×6 k-mesh): 13 s on 16 vCPUs (AMD EPYC).", "HSE06 single point with band energies (3 atoms, 6×6×6 k-mesh, bands at 2 k-points): 19 s on 16 vCPUs (AMD EPYC).", "r²SCAN+SOC single point with band energies (3 atoms, 6×6×6 k-mesh, with a search for the band edges over many further k-points): 8 s on 4 vCPUs (AMD EPYC).", "r²SCAN+SOC ground state and band symmetries (3 atoms, 6×6×6 k-mesh): 12 s on 16 vCPUs (AMD EPYC).", "r²SCAN+SOC single point with independent-particle optics (3 atoms, 432 k-points, 54,000-point k-mesh for the optics, 46 empty bands): 9.2 min on 16 vCPUs (AMD EPYC).", "r²SCAN single point with independent-particle optics (3 atoms, 432 k-points, 54,000-point k-mesh for the optics, 23 empty bands): 85 s on 16 vCPUs (AMD EPYC).", "r²SCAN single point with independent-particle optics (3 atoms, 8×8×8 k-mesh, 23 empty bands): 26 s on 4 vCPUs (AMD EPYC).", "Together these used 3.1 vCPU-hours."]}}